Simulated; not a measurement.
{"material": "amorphous C₅₁Si₃₁N₁₈ at 2.903 g/cm³", "nominal_atomic_percent": {"C": 51.0, "N": 18.0, "Si": 31.0}, "how_its_cells_were_made": "Learned potentials (NEPs) cooled 6 melts of about 100 atoms (starting temperature 4400 to 4800 K) at 9.6 to 39 K/ps, at the stated density. Of several coolings of each, the amorphous one of lowest energy was annealed by the learned potential PET-MAD. The amorphous ones were 6 from NEP89. VASP, in r²SCAN+rVV10 without spin, then relaxed each glass's atoms at 0 K. Springs hindered gas molecules from forming while it was hot. The density is an input. So fast a quench leaves far more dangling bonds than a real film has, and the composition may really crystallise or unmix.", "cell": "Number 4 of 6. One cell's values scatter about the glass's.", "atoms_in_the_cell": {"C": 51, "N": 18, "Si": 31}, "structure": {"method": "A learned potential's quench, last relaxed in r²SCAN+rVV10 by our DFT code.", "cubic_cell_side_angstrom": 9.975, "positions_angstrom": {"C": [[0.42, 7.46, 1.77], [4.04, 0.03, 3.4], [3.72, 3.14, 0.55], [4.72, 0.37, 7.7], [3.52, 9.34, 5.82], [5.93, 0.34, 6.77], [8.56, 9.33, 9.66], [4.79, 4.18, 6.88], [7.21, 0.57, 1.53], [4.42, 8.81, 1.29], [8.1, 9.27, 1.26], [0.96, 0.13, 1.04], [2.66, 9.58, 2.7], [1.22, 7.37, 3.1], [3.02, 2.74, 6.76], [4.99, 8.03, 0.22], [6.21, 0.58, 2.67], [8.41, 5.6, 9.92], [2.08, 0.82, 1.86], [5.67, 0.35, 5.3], [8.39, 0.25, 6.12], [7.28, 0.19, 7.24], [6.33, 8.25, 2.88], [1.56, 2.15, 2.69], [9.31, 2.38, 0.52], [9.92, 3.03, 5.46], [4.22, 1.58, 3.14], [1.5, 8.84, 3.47], [5.37, 1.83, 2.51], [7.13, 5.0, 6.97], [4.37, 4.2, 5.55], [5.2, 9.32, 2.54], [4.74, 0.96, 9.1], [4.4, 9.92, 4.85], [3.51, 0.06, 7.14], [7.04, 8.27, 1.63], [1.26, 5.23, 7.66], [9.07, 0.82, 3.59], [2.31, 2.91, 9.83], [8.42, 3.13, 7.65], [5.88, 4.93, 7.47], [8.66, 3.84, 5.32], [8.0, 0.56, 4.62], [3.21, 3.34, 5.44], [7.52, 0.03, 8.68], [3.09, 8.74, 1.51], [4.0, 3.31, 7.6], [6.29, 7.75, 0.5], [3.51, 4.75, 2.98], [6.69, 0.52, 4.24], [8.01, 3.95, 6.56]], "N": [[3.25, 5.71, 9.85], [5.77, 6.11, 8.43], [5.7, 4.98, 1.18], [3.4, 7.18, 7.47], [1.24, 5.52, 4.87], [0.96, 7.7, 9.01], [7.57, 3.31, 2.58], [6.54, 2.84, 9.87], [0.55, 1.12, 8.04], [0.92, 4.78, 0.86], [6.54, 5.59, 4.05], [9.11, 5.46, 2.99], [8.46, 7.59, 7.52], [3.89, 6.79, 4.56], [0.9, 8.12, 6.3], [1.39, 0.84, 5.49], [6.04, 7.52, 5.96], [8.62, 7.45, 4.81]], "Si": [[9.93, 6.45, 4.13], [9.79, 9.29, 2.36], [1.49, 8.34, 0.58], [2.02, 1.21, 7.11], [7.01, 6.78, 7.18], [0.95, 3.08, 1.13], [6.66, 5.99, 0.14], [4.27, 7.62, 6.0], [3.24, 1.39, 0.4], [3.04, 2.98, 3.54], [9.62, 5.81, 1.39], [6.17, 3.34, 1.62], [1.85, 4.7, 9.3], [2.46, 6.12, 3.77], [1.61, 7.02, 7.52], [9.39, 1.8, 6.87], [4.82, 2.82, 9.12], [1.76, 9.17, 5.23], [8.31, 3.57, 9.39], [9.16, 8.42, 6.18], [1.26, 4.32, 6.1], [9.17, 7.55, 9.07], [4.18, 6.82, 8.95], [3.96, 4.82, 1.2], [8.43, 1.86, 2.12], [4.83, 5.32, 4.21], [7.92, 4.51, 3.76], [9.92, 0.8, 9.66], [6.46, 0.97, 9.82], [0.54, 1.74, 4.26], [6.9, 7.3, 4.38]]}}, "density": {"method": "It's an input.", "g_per_cm3": 2.9}, "pressure": {"method": "The static pressure at that density, in r²SCAN+rVV10 by our DFT code.", "known_error": "It was within 1.5 GPa of VASP's in 19 films. It depends on the quench, and isn't a prediction of a deposited film's stress.", "gpa": -1.8}, "thermal_conductivity": {"method": "Calculated by the harmonic theory of Allen and Feldman, in r²SCAN+rVV10 without spin, by our plane-wave PAW DFT code. That relaxed the cell's atoms again at its volume, to 0.003 eV/Å, and found its force constants by perturbation theory, at 500 eV and the k-point (¼, ¼, ¼). They were interpolated to 4×4×4 wavevectors. The long-ranged forces of the Born charges are left out in this cell, where the filled and empty levels at that k-point, which may be a defect's, lie within 0.5 eV, and the levels there are smeared by 0.05 eV. A mode's diffusivity sums its couplings to the others by the heat flux, and we gave that sum's delta function a Gaussian's standard deviation of 2.1 meV, which is four spacings of the lower half of the modes. The modes have Bose–Einstein statistics, and the structure is frozen at every temperature. Anharmonicity, the long free paths of sound waves, any electrons' heat and a film's interfaces are left out.", "known_error": "It failed its check, and can read far too low. For 17 films of silicon nitride, silicon and carbon at room temperature, it gave a median 0.7 of the measured value, and 0.4 to 1.0 for eight in ten. It told them apart no better than one constant does. Hydrogenated silicon came out at a third of the measured value, and a bulk diamond-like carbon at under a tenth. Three carbon films read 0.8 to 1.5 at room temperature, and 0.4 to 0.9 at 100 K.", "cautions": ["Some of these results are doubtful; see the notes after them."], "at_300_k_w_per_m_k": 1.42, "along_x_y_and_z_at_300_k_w_per_m_k": [1.56, 1.1, 1.58], "by_temperature_w_per_m_k": {"100 K": 0.5, "150 K": 0.832, "200 K": 1.09, "250 K": 1.28, "300 K": 1.42, "400 K": 1.59, "500 K": 1.69, "600 K": 1.76}, "notes_on_the_results": {"cautions": ["In this cell, halving or doubling the Gaussian changes the value at 300 K by 12%.", "In this cell, halving or doubling the Gaussian changes the value at 100 K by 29%."]}}, "run_times": ["r²SCAN+rVV10 relaxation, perturbation theory and Allen–Feldman sums in our DFT code (100 atoms): 416 s on 16 vCPUs (AMD EPYC)."]}